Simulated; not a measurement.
{"formula": "NaInTeSe", "space_group": "Cc", "property": "effective masses", "method": {"name": "r²SCAN+rVV10 without spin–orbit coupling or phonons, as the bare bands' conductivity masses, averaged over each edge's carriers at 300 K", "program": "The DFT code and BoltzTraP2 26.3.1", "known_error": "In our tests against HSE06 with spin–orbit coupling, r²SCAN's mean masses were 8% off for the electrons of 12 semiconductors and 13% off for the holes of nine, which were mostly too light."}, "notes": ["A carrier's mass is the harmonic mean over directions.", "The distance to the next band is the least at one k-point, among the states within 0.1 eV of the edge.", "Spin–orbit coupling on its heavy atoms can change the masses markedly.", "The remaining notes are on the crystal's structure and ground state.", "The gap in r²SCAN+rVV10 is typically 20 to 30% too narrow, by our tests.", "With spin–orbit coupling a gap in r²SCAN+rVV10 is usually too narrow, so it needn't be nearer the real one than the gap without."], "caution": "The crystal's structure or ground state is in some doubt; see the notes after the results.", "structure": {"cell": {"a": 9.474, "b": 10.797, "c": 6.605, "beta": 131.98}, "sites": [["Na", "4a", 0, 0.1358, 0], ["In", "4a", -0.0093, 0.3844, 0.4117], ["Te", "4a", 0.1052, 0.1445, 0.6258], ["Se", "4a", 0.0889, 0.3975, 0.1284]], "relaxed_in": "r²SCAN+rVV10", "starting_structure": "a calculated one from the Open Quantum Materials Database"}, "values": {"electron_mass_mₑ": 0.23, "electron_masses_by_direction_mₑ": {"along b": 0.21, "at 3° from c": 0.22, "at 3° from the normal to the bc plane": 0.25}, "electron_density_of_states_mass_mₑ": 0.22, "effective_density_of_conduction_states_at_300_K_per_cm3": 2.6e+18, "conduction_bottom_at": "Γ", "distance_to_the_next_conduction_band_eV": 0.65, "hole_mass_mₑ": 0.68, "hole_masses_by_direction_mₑ": {"at 12° from the normal to the ab plane": 0.36, "along b": 0.96, "at 12° from a": 1.8}, "hole_density_of_states_mass_mₑ": 0.78, "effective_density_of_valence_states_at_300_K_per_cm3": 1.7e+19, "valence_top_at": "Γ", "distance_to_the_next_valence_band_eV": 0.27}, "ground_state": {"method": "r²SCAN+rVV10", "program": "dft", "energy_above_hull_meV_per_atom": 32, "magnetic_order": "none"}, "notes_on_the_results": {"notes": ["The remaining notes are on the crystal's structure and ground state.", "The crystal's relaxation moved far from the starting structure."]}, "run_times": {"this_property": ["r²SCAN+rVV10 single point with band energies, 5 runs (8 atoms, 48 k-points): from 5 s (bands at 72 k-points) to 35 s (bands at 320 k-points) on 16 vCPUs (AMD EPYC), summing to 74 s.", "r²SCAN+rVV10 single point with band energies (8 atoms, 48 k-points, bands at 26 k-points): 17 s on 4 vCPUs (Intel Xeon).", "BoltzTraP2, band interpolation and Boltzmann transport (8 atoms, 3 bands, 570 irreducible k-points): 40 s on 4 vCPUs (AMD EPYC).", "Together these used 24 vCPU-minutes."]}}